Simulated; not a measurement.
{"formula": "CaZnSn", "space_group": "P6_3/mmc", "property": "plasma frequency and Fermi velocity", "method": {"name": "r²SCAN", "program": "The DFT code and BoltzTraP2 26.3.1", "known_error": "In our tests on 28 metals, its plasma frequencies missed the measured ones by 13% in the median and were mostly too high, most of all in the magnets Fe and FeSn, at 1.7 and 2.6 times the measured."}, "notes": ["BoltzTraP2 interpolated the bands from 264 irreducible k-points. The sums over the Fermi surface are at 300 K, without spin–orbit coupling. The plasma frequency is Drude's, unscreened. All electrons are taken to have one mean free path λ, which isn't calculated. Correlations that make electrons heavier are left out.", "The remaining notes are on the crystal's structure and ground state.", "A real form can lie above another if it is made at high pressure or temperature. DFT can also misrank two forms, as r²SCAN puts rutile above anatase, and hcp Co above bcc."], "caution": "The crystal's structure or ground state is in some doubt; see the notes after the results.", "values": {"plasma_frequency_eV": 1.55, "rms_fermi_velocity_1e5_m_per_s": 5.13, "resistivity_times_mean_free_path_1e-16_ohm_m2": 123, "lowest_plasma_frequency_eV": 0.74, "highest_plasma_frequency_eV": 1.83, "resistivity_times_mean_free_path_along_best_axis_1e-16_ohm_m2": 92.8, "resistivity_times_mean_free_path_along_worst_axis_1e-16_ohm_m2": 358}, "structure": {"cell": {"a": 4.538, "c": 8.436}, "sites": [["Ca", "2a", 0, 0, 0], ["Zn", "2c", "1/3", "2/3", 0.25], ["Sn", "2d", "1/3", "2/3", 0.75]], "relaxed_in": "r²SCAN", "starting_structure": "a calculated one from the Materials Project"}, "ground_state": {"method": "r²SCAN", "program": "dft", "energy_above_hull_meV_per_atom": 24, "magnetic_order": "none"}, "notes_on_the_results": {"notes": ["The plasma frequency is 1.83 eV in the ab plane and 0.74 along c, with a root mean square of 1.55. On their own k-mesh, these sums have 0.088 states per eV and atom at the Fermi level.", "The resistivity times λ is 92.8 × 10⁻¹⁶ Ω m² in the ab plane and 358 along c, with a harmonic mean of 123.", "The remaining notes are on the crystal's structure and ground state.", "The crystal lies 24 meV per atom above another structure of this formula, a measured one (COD 1527393) in space group P6_3mc."]}, "run_times": {"this_property": ["r²SCAN single point with band energies, 2 runs (6 atoms, 405 k-points): 12 s (bands at 56 k-points) and 44 s (bands at 135 k-points) on 4 vCPUs.", "r²SCAN single point with band energies, 3 runs (6 atoms, 405 k-points): from 7 s (bands at 264 k-points) to 12 s (bands at 320 k-points) on 16 vCPUs (AMD EPYC), summing to 31 s.", "BoltzTraP2, band interpolation and Boltzmann transport, 3 runs (6 atoms, 6 bands): from 5 s (56 irreducible k-points) to 6 s (135 irreducible k-points) on 4 vCPUs (AMD EPYC), summing to 16 s.", "Together these used 13 vCPU-minutes."]}}